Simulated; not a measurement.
{"formula": "In2Te2S", "space_group": "C2/m", "property": "phonon spectrum", "method": {"name": "harmonic phonons by finite displacements in r²SCAN+rVV10", "program": "Our DFT code for the forces and phonopy 4.13 for the interpolation, with our own scripts for the force constants and sums", "known_error": "In our tests of r²SCAN, 11 of 136 crystals with a measured structure had an imaginary mode, and in 7 crystals whose lowest mode was at 20i to 73i cm⁻¹, VASP's lay within 9 cm⁻¹ of it."}, "notes": ["The force constants are from frozen waves at 6 distinct wavevectors, on a superlattice that is at least 8 Å across.", "The LO–TO splitting is from Born charges and ε∞ found by perturbation theory in our DFT code with r²SCAN.", "The zone's boundary is listed only where a wave doubles the cell.", "The dispersion's lines are in the reciprocal axes of the conventional cell, and run from Γ up to the wave that doubles the primitive cell. A point with * is interpolated, which is least sure for the lowest branches, and can make a real mode imaginary. At ζ = 0 the longitudinal modes have their shift for that direction. On a superlattice under 10 Å across, a low mode with * can be off by half or more, as one was in our test of HfVGe.", "A negative frequency is an imaginary one.", "Wavevectors q are in the reciprocal axes of the conventional cell.", "The values leave out spin–orbit coupling.", "The remaining notes are on the crystal's structure and ground state.", "The gap in r²SCAN+rVV10 is typically 20 to 30% too narrow, by our tests.", "With spin–orbit coupling a gap in r²SCAN+rVV10 is usually too narrow, so it needn't be nearer the real one than the gap without."], "caution": "Some of these results are doubtful; see the notes after them.", "values": {"has_imaginary_modes": true, "most_imaginary_frequency_cm-1": -31, "most_imaginary_at": "Γ", "highest_frequency_cm-1": 376, "optical_frequencies_at_gamma_cm-1": [-31, 12, 18, 22, 37, 38, 50, 52, 59, 82, 102, 114, 118, 127, 128, 136, 139, 143, 146, 153, 163, 169, 180, 309, 314, 343, 376], "frequencies_at_zone_boundary_cm-1": {"q = (1, 0, 1/2)": [-29, -10, 13, 21, 22, 27, 34, 37, 50, 51, 54, 55, 80, 95, 118, 118, 128, 134, 135, 140, 143, 146, 153, 160, 172, 174, 316, 321, 351, 376], "q = (0, 0, 1/2)": [-29, -1, 10, 14, 15, 24, 35, 35, 39, 51, 52, 58, 86, 91, 114, 118, 127, 136, 139, 141, 143, 146, 155, 155, 175, 178, 308, 316, 364, 376], "q = (1, 0, 0)": [-27, -15, 10, 14, 21, 32, 34, 46, 47, 50, 52, 67, 75, 94, 114, 120, 126, 135, 136, 140, 143, 146, 150, 158, 169, 179, 317, 321, 357, 369], "q = (1/2, 1/2, 1/2)": [32, 32, 39, 39, 40, 46, 63, 64, 67, 68, 88, 89, 92, 94, 110, 113, 120, 121, 149, 151, 154, 155, 164, 166, 169, 171, 306, 312, 341, 365], "q = (1/2, 1/2, 0)": [33, 35, 39, 39, 45, 50, 52, 55, 77, 78, 82, 85, 90, 96, 112, 112, 120, 121, 148, 151, 155, 156, 165, 165, 169, 170, 306, 312, 341, 365]}, "dispersion_cm-1": {"(ζ, 0, 0)": {"ζ = 0": [-31, 0, 0, 0, 12, 22, 25, 37, 38, 50, 52, 60, 82, 102, 117, 119, 127, 130, 136, 139, 143, 146, 153, 163, 170, 184, 314, 322, 346, 376], "ζ = 1/2*": [-29, -6, 9, 9, 20, 24, 34, 37, 45, 50, 52, 61, 78, 99, 117, 118, 127, 134, 135, 139, 143, 146, 152, 160, 170, 181, 315, 322, 350, 373], "ζ = 1": [-27, -15, 10, 14, 21, 32, 34, 46, 47, 50, 52, 67, 75, 94, 114, 120, 126, 135, 136, 140, 143, 146, 150, 158, 169, 179, 317, 321, 357, 369]}, "(0, ζ, 0)": {"ζ = 0": [-31, 0, 0, 0, 18, 22, 37, 38, 40, 50, 52, 59, 82, 102, 114, 117, 127, 128, 139, 139, 146, 153, 163, 169, 171, 180, 309, 314, 343, 376], "ζ = 1/2*": [27, 39, 39, 41, 45, 49, 51, 56, 75, 81, 81, 85, 92, 94, 110, 113, 120, 122, 148, 151, 154, 156, 165, 166, 169, 170, 306, 312, 341, 365], "ζ = 1": [-27, -15, 10, 14, 21, 32, 34, 46, 47, 50, 52, 67, 75, 94, 114, 120, 126, 135, 136, 140, 143, 146, 150, 158, 169, 179, 317, 321, 357, 369]}, "(0, 0, ζ)": {"ζ = 0": [-31, 0, 0, 0, 12, 22, 23, 37, 38, 50, 52, 59, 82, 102, 114, 117, 127, 136, 136, 139, 143, 146, 153, 163, 172, 180, 309, 314, 364, 376], "ζ = 1/4*": [-30, 6, 7, 10, 19, 20, 25, 37, 39, 50, 52, 59, 83, 97, 114, 118, 127, 136, 138, 139, 143, 146, 154, 160, 173, 179, 308, 315, 364, 376], "ζ = 1/2": [-29, -1, 10, 14, 15, 24, 35, 35, 39, 51, 52, 58, 86, 91, 114, 118, 127, 136, 139, 141, 143, 146, 155, 155, 175, 178, 308, 316, 364, 376]}}, "density_of_states": {"bin_width_cm-1": 20, "percent_of_modes": [3, 15, 11, 8, 9, 8, 7, 15, 11, 0, 0, 0, 0, 0, 0, 6, 0, 3, 3], "percent_imaginary": 1.1}, "mean_frequency_cm-1": null, "zero_point_energy_meV_per_atom": null, "vibrational_entropy_J_per_K_mol_atoms": null, "isochoric_heat_capacity_J_per_K_mol_atoms": null}, "structure": {"cell": {"a": 15.414, "b": 4.317, "c": 11.884, "beta": 118.47}, "sites": [["In", "4i", 0.1514, 0, 0.0056], ["In", "4i", 0.2192, 0, 0.3619], ["Te", "4i", 0.1454, 0, 0.5438], ["Te", "4i", 0.3676, 0, 0.1578], ["S", "4i", 0.0816, 0, 0.1502]], "relaxed_in": "r²SCAN+rVV10", "starting_structure": "a calculated one from the Alexandria database"}, "ground_state": {"method": "r²SCAN+rVV10", "program": "our DFT code", "energy_above_hull_meV_per_atom": 65, "magnetic_order": "none"}, "notes_on_the_results": {"notes": ["There are imaginary modes at 4 of the 6 wavevectors that were calculated. The lowest calculated mode is 31i cm⁻¹ at Γ. It has 97% of its kinetic energy on S, and moves the atoms mostly along b. S moves furthest. So the crystal would distort at 0 K, unless zero-point motion prevents it. Heat can make such a structure stable, which harmonic phonons can't show.", "The optical frequencies at Γ are without the shift of the longitudinal modes, which takes none above the highest.", "The sums over the modes don't count as values, since they need every mode to be real. With every imaginary mode, which is 1.1% of all, taken as a real one of the same size, the sums over the zone give a mean frequency of 126 cm⁻¹, a zero-point energy of 23.5 meV per atom, and at 298 K an entropy of 45.6 and a heat capacity of 23.8 J/(K·mol of atoms). The lowest gap in the spectrum runs from 102 to 109 cm⁻¹."]}, "run_times": {"this_property": ["Our DFT code, r²SCAN+rVV10 single point (10 atoms, 80 k-points): 30 s on 4 vCPUs (AMD EPYC).", "Our DFT code, r²SCAN+rVV10 single point, 82 runs: from 9 s (10 atoms, 80 k-points) to 52 s (20 atoms, 40 k-points) on 16 vCPUs, summing to 31 min.", "Our DFT code, r²SCAN DFPT permittivity and Born charges with their ground state (10 atoms, 54 k-points, 225-point k-mesh for the density and further k-points of its own for the field's response): 2.2 min on 16 vCPUs (AMD EPYC).", "phonopy, phonon spectrum and thermal properties from given force constants (10 atoms): 3 s on 4 vCPUs (Intel Xeon).", "phonopy, phonon density of states from given force constants (10 atoms): 2 s on 4 vCPUs (Intel Xeon).", "phonopy, phonon dispersion from given force constants (10 atoms): 2 s on 4 vCPUs (Intel Xeon).", "Together these used 8.8 vCPU-hours."]}}